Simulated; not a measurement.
{"formula": "ZnSiSb2", "space_group": "I-42d", "property": "pair of antisites", "of": {"defect": "Sb and Si on each other's sites", "charge": 0}, "method": {"name": "r²SCAN+rVV10 supercell, relaxed in a fixed cell", "program": "dft", "known_error": "It wasn't checked against measurement; in our tests larger cells changed it by up to 0.52 eV, and may change it by more where the two atoms aren't neighbours or leave their sites."}, "notes": ["Two nearby atoms of unlike elements, from among Sb, Si and Zn, were exchanged in a supercell of 64 atoms that repeats every 12.1 Å, and all atoms were relaxed in the fixed cell.", "Only the neutral defect was calculated, though in a crystal with a gap a charged one may cost less.", "The values leave out spin–orbit coupling.", "The remaining notes are on the crystal's structure and ground state.", "Without spin–orbit coupling, a narrow gap in r²SCAN+rVV10 of a compound of Sb, Te, Hg or Tl can be too wide as well as too narrow.", "With spin–orbit coupling a gap in r²SCAN+rVV10 is usually too narrow, so it needn't be nearer the real one than the gap without."], "values": {"energy_to_exchange_two_nearby_atoms_eV": 0.7}, "structure": {"cell": {"a": 6.038, "c": 11.898}, "sites": [["Zn", "4a", 0, 0, 0], ["Si", "4b", 0, 0, 0.5], ["Sb", "8d", 0.2541, 0.25, 0.125]], "relaxed_in": "r²SCAN+rVV10", "starting_structure": "a calculated one from the Alexandria database"}, "ground_state": {"method": "r²SCAN+rVV10", "program": "dft", "energy_above_hull_meV_per_atom": 40, "magnetic_order": "none"}, "notes_on_the_results": {"notes": ["The cheapest pair is Sb–Si (2.59 Å), whose exchange takes 0.70 eV.", "The mean distance to the atoms that were nearest to each site goes from 2.60 to 2.43 Å with Si on Sb's site (2 Zn, 1 Sb and 1 Si, which end at 2.36 to 2.60 Å) and from 2.59 to 2.77 Å with Sb on Si's site (1 Si and 3 Sb, which end at 2.60 to 2.83 Å).", "The crystal's gap in r²SCAN+rVV10 is 0.83 eV, and the swap leaves no level deep in it, and no free electrons or holes.", "A learned potential (PET-OMat) gave DFT its first guesses, and found no other low minimum by pushing the atoms around this pair, leaving aside any in which it goes back. Also relaxed: Si–Zn (4.27 Å), 0.18 eV higher; Si–Zn (4.24 Å), 0.21 eV higher; Sb–Zn (2.62 Å), 1.29 eV higher."]}, "run_times": {"this_property": ["The learned potential PET-OMat, relaxations of a supercell with an antisite pair (64 atoms, 4 defect positions): 32 s on 16 vCPUs (AMD EPYC).", "r²SCAN+rVV10 relaxation in a fixed cell, 5 runs (64 atoms, 9 k-points): from 67 s (4 steps) to 1.9 min (7 steps) on 16 vCPUs (Intel Xeon), summing to 7.3 min.", "r²SCAN+rVV10 single point, 9 runs (64 atoms): from 65 s to 2.1 min (both of those: 9 k-points, spin-polarised) on 16 vCPUs (Intel Xeon), summing to 15 min.", "r²SCAN+rVV10 single point (8 atoms, 72 k-points): 8 s on 4 vCPUs (Intel Xeon).", "Together these used 6.0 vCPU-hours.", "Its runs, timed or not, include those on the perfect crystal."]}}